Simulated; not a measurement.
{"title": "The residual resistivity of amorphous Mo3Si", "composition, at.%": {"Mo": 75.0, "Si": 25.0}, "the perfect crystal": "Mo3Si (A15), Pm-3n (223)", "series": ["The residual resistivity of amorphous Mo–Si", "The residual resistivity of Mo3Si (A15) as it loses its order", "The residual resistivity of amorphous silicides"], "method": "The Kubo–Greenwood formula, summed by our own script on the levels and velocities of plane-wave PAW DFT in VASP 6.6.1, in r²SCAN, PBEsol and LDA, all on structures that PBEsol relaxed at 400 eV on 2×2×2 k-points. Each method has one self-consistent run on each cell, on 8 other inequivalent k-points, at 400 eV, with a Gaussian smearing of 0.1 eV and the PBE PAW datasets Si and Mo. The runs have no spin, and no moments were tried. A periodic cell conducts perfectly by itself, so each one's conductivity, as a mean over directions, was summed with an added scattering rate η of 0.1 to 0.5 eV (a Lorentzian's half width), and fitted to 1/(ρ + aη) + cη. The result is the cells' mean ρ, and the extrapolation is our own. The atoms are at rest, so it leaves out phonons, as well as grain boundaries, surfaces, spin–orbit coupling and localisation beyond the cell.", "structures found by": "Three glasses of 140 atoms in a cube were quenched on the learned potential PET-MAD-XS, which has no spin, with every mass set to 40 u. Each random packing was held at 4200 K for 4 ps, cooled to 1260 K at a fixed volume, in 20 ps, and then further at zero pressure. The learned potential PET-MAD relaxed its atoms, and PBEsol then relaxed those and its volume. That is a far faster quench than any real one, and a deposited film may be less dense, differently ordered, partly crystalline or of several phases.", "our tests": "We haven't tested the size of the glass's cell, or the speed of its quench.", "lab check": "This method missed its lab check on glasses. r²SCAN (or PBEsol, for one with moments) was off by a factor of 1.5 on average, where our limit for passing is 1.35, against the measured resistivities of 14 amorphous alloys of transition metals with Si, Al or N. It was too low for 12 of them, and sevenfold too low for the richest in Si. It also put two of Ti with Si in the wrong order, among three pairs that differ only in composition. All were of two elements, only one had N, and none had Cu, Ru, Rh, Ir, B, C, O or two transition metals.", "doubts": ["Some of these results are doubtful; see the notes after them."], "results": {"r²SCAN": {"the residual resistivity, in µΩ·cm": 139, "the same from each cell alone, µΩ·cm": [136, 144, 135], "the same from η of 0.2 to 0.6 eV, µΩ·cm": 138, "states at the Fermi level, per eV and atom": 0.66, "the perfect crystal's states there": 0.41, "energy over the perfect crystal, eV per atom": 0.355}, "PBEsol": {"the residual resistivity, in µΩ·cm": 133, "the same from each cell alone, µΩ·cm": [130, 137, 131], "the same from η of 0.2 to 0.6 eV, µΩ·cm": 132, "states at the Fermi level, per eV and atom": 0.72, "the perfect crystal's states there": 0.43, "energy over the perfect crystal, eV per atom": 0.354}, "LDA": {"the residual resistivity, in µΩ·cm": 131, "the same from each cell alone, µΩ·cm": [129, 136, 129], "the same from η of 0.2 to 0.6 eV, µΩ·cm": 131, "states at the Fermi level, per eV and atom": 0.73, "the perfect crystal's states there": 0.43, "energy over the perfect crystal, eV per atom": 0.358}}, "the methods' range, as % of their mean": 6, "each element's rough share of the states at the Fermi level within the atoms' spheres, in r²SCAN, %": {"Mo": 98, "Si": 2}, "the relaxed cells, in PBEsol": {"density, g/cm³": 8.83, "the perfect crystal's density, g/cm³": 9.2, "swelling over the perfect crystal with as many atoms, % by volume (unsure by 0.5 points or more)": 4.3, "shortest and typical distance from an atom of the first element to the nearest of the second, Å": {"Si–Si": [2.35, 2.71], "Si–Mo": [2.36, 2.46], "Mo–Mo": [2.38, 2.59]}}, "the first cell": {"vectors, Å": [[12.766, 0.0, 0.0], [0.0, 12.766, 0.0], [0.0, 0.0, 12.766]], "atoms, Å": [["Si", 8.02, 8.54, 9.31], ["Si", 12.6, 11.9, 10.01], ["Si", 9.67, 8.27, 5.49], ["Si", 7.37, 10.53, 6.08], ["Si", 0.12, 4.06, 1.82], ["Si", 5.6, 4.24, 8.85], ["Si", 3.59, 11.08, 7.1], ["Si", 0.13, 2.57, 12.33], ["Si", 7.54, 2.14, 11.91], ["Si", 7.54, 5.89, 8.28], ["Si", 2.63, 12.16, 0.5], ["Si", 3.4, 7.44, 6.62], ["Si", 4.18, 2.73, 0.53], ["Si", 2.69, 1.18, 4.7], ["Si", 0.44, 4.43, 5.03], ["Si", 5.82, 4.67, 4.89], ["Si", 0.73, 9.51, 9.13], ["Si", 7.82, 8.38, 1.78], ["Si", 8.93, 4.71, 2.04], ["Si", 11.67, 10.55, 1.1], ["Si", 2.86, 6.04, 12.02], ["Si", 9.84, 3.22, 11.11], ["Si", 6.62, 11.22, 12.2], ["Si", 6.63, 6.74, 0.35], ["Si", 11.81, 7.69, 4.28], ["Si", 5.04, 9.68, 3.77], ["Si", 1.33, 10.45, 4.26], ["Si", 4.39, 3.45, 6.77], ["Si", 9.29, 3.45, 5.4], ["Si", 10.65, 1.22, 12.69], ["Si", 11.05, 6.11, 11.98], ["Si", 3.88, 6.29, 2.72], ["Si", 1.46, 5.44, 10.01], ["Si", 11.1, 3.24, 8.8], ["Si", 4.92, 11.82, 2.2], ["Mo", 1.62, 7.34, 8.42], ["Mo", 3.41, 9.28, 9.01], ["Mo", 1.75, 9.45, 6.55], ["Mo", 11.95, 8.08, 0.41], ["Mo", 12.21, 10.97, 7.5], ["Mo", 4.63, 3.85, 2.93], ["Mo", 10.51, 11.69, 11.54], ["Mo", 7.93, 4.52, 12.43], ["Mo", 8.06, 12.38, 7.82], ["Mo", 5.68, 12.36, 6.74], ["Mo", 1.57, 12.68, 2.8], ["Mo", 3.51, 2.64, 9.11], ["Mo", 0.92, 3.1, 8.84], ["Mo", 5.19, 8.26, 1.77], ["Mo", 6.55, 3.1, 1.37], ["Mo", 1.07, 12.32, 5.89], ["Mo", 1.07, 6.15, 3.13], ["Mo", 4.16, 12.43, 9.25], ["Mo", 9.96, 12.21, 1.8], ["Mo", 10.82, 9.64, 9.34], ["Mo", 5.42, 3.19, 11.11], ["Mo", 5.01, 9.3, 6.25], ["Mo", 7.1, 3.67, 6.79], ["Mo", 6.4, 10.35, 8.45], ["Mo", 9.82, 7.25, 7.98], ["Mo", 12.21, 7.2, 9.97], ["Mo", 0.56, 5.75, 0.01], ["Mo", 3.37, 0.98, 7.09], ["Mo", 11.36, 6.2, 2.12], ["Mo", 3.84, 0.81, 11.58], ["Mo", 8.03, 6.01, 5.56], ["Mo", 10.36, 12.26, 8.78], ["Mo", 10.77, 12.68, 5.98], ["Mo", 1.73, 3.0, 3.32], ["Mo", 4.93, 5.1, 0.12], ["Mo", 3.7, 11.63, 4.64], ["Mo", 10.14, 9.22, 2.75], ["Mo", 6.37, 11.79, 4.27], ["Mo", 1.53, 1.07, 10.61], ["Mo", 10.88, 3.79, 3.45], ["Mo", 4.25, 1.4, 2.75], ["Mo", 7.58, 3.28, 3.7], ["Mo", 2.54, 4.64, 1.4], ["Mo", 1.77, 2.8, 6.4], ["Mo", 11.96, 11.9, 3.34], ["Mo", 0.06, 12.55, 12.66], ["Mo", 9.76, 5.47, 9.94], ["Mo", 4.58, 7.85, 11.66], ["Mo", 4.34, 10.22, 0.18], ["Mo", 9.57, 4.63, 7.52], ["Mo", 1.04, 6.8, 5.82], ["Mo", 7.88, 3.47, 9.59], ["Mo", 4.0, 5.79, 9.85], ["Mo", 7.21, 10.77, 1.82], ["Mo", 7.09, 8.81, 11.96], ["Mo", 7.49, 0.64, 2.73], ["Mo", 8.29, 10.89, 10.29], ["Mo", 8.39, 12.72, 12.66], ["Mo", 1.85, 8.18, 11.17], ["Mo", 9.38, 9.83, 0.18], ["Mo", 9.08, 2.19, 1.56], ["Mo", 7.38, 8.09, 6.85], ["Mo", 11.63, 1.42, 10.4], ["Mo", 12.06, 1.66, 1.97], ["Mo", 6.95, 6.22, 10.71], ["Mo", 5.32, 1.78, 5.08], ["Mo", 2.15, 11.04, 10.93], ["Mo", 7.75, 1.16, 5.54], ["Mo", 9.15, 6.81, 0.5], ["Mo", 11.98, 8.18, 7.08], ["Mo", 12.16, 4.32, 10.72], ["Mo", 9.97, 1.31, 3.96], ["Mo", 12.55, 1.01, 7.83], ["Mo", 9.38, 1.85, 7.52], ["Mo", 1.77, 11.8, 8.47], ["Mo", 5.32, 5.95, 7.02], ["Mo", 11.59, 2.98, 6.32], ["Mo", 2.5, 3.55, 11.48], ["Mo", 12.35, 5.42, 7.93], ["Mo", 6.18, 1.71, 8.21], ["Mo", 9.5, 10.12, 7.22], ["Mo", 1.33, 9.99, 0.49], ["Mo", 3.1, 5.19, 4.97], ["Mo", 5.06, 10.4, 10.56], ["Mo", 6.38, 0.34, 10.31], ["Mo", 8.95, 1.01, 10.12], ["Mo", 12.72, 1.54, 4.59], ["Mo", 9.74, 8.06, 11.01], ["Mo", 2.54, 7.71, 1.13], ["Mo", 10.99, 5.73, 5.5], ["Mo", 5.34, 7.17, 4.66], ["Mo", 9.13, 11.32, 4.3], ["Mo", 2.96, 10.2, 2.36], ["Mo", 11.64, 10.1, 5.13], ["Mo", 2.86, 8.22, 4.18], ["Mo", 10.82, 3.94, 0.48], ["Mo", 9.31, 6.8, 3.46], ["Mo", 2.55, 5.1, 7.55], ["Mo", 12.29, 9.77, 11.41], ["Mo", 7.37, 8.8, 4.17], ["Mo", 0.34, 8.91, 2.61], ["Mo", 6.79, 5.97, 2.71], ["Mo", 5.83, 0.67, 0.46], ["Mo", 5.55, 7.8, 9.07], ["Mo", 1.96, 1.72, 0.9]]}, "notes_on_the_results": {"doubts": ["A relaxation stopped early, with forces of up to 0.15 eV/Å and pressures of up to 0.1 GPa."]}, "run_times": ["melting and quenching, on the learned potential PET-MAD-XS, 3 runs (140 atoms): 990 to 1,135 s each on 4 vCPUs (Intel Xeon).", "relaxations with the learned potential PET-MAD, and not DFT, 4 runs (140 to 192 atoms): 28 to 51 s each on 4 vCPUs (AMD EPYC, Intel Xeon).", "PBEsol relaxation, in VASP, 7 runs (140 to 192 atoms): 660 to 2,117 s each on 32 vCPUs (AMD EPYC, Intel Xeon).", "r²SCAN single point with optical matrix elements, in VASP, 6 runs (140 to 192 atoms): 1,116 to 2,497 s each on 32 vCPUs (AMD EPYC).", "PBEsol single point with optical matrix elements, in VASP, 6 runs (140 to 192 atoms): 889 to 1,448 s each on 32 vCPUs (AMD EPYC, Intel Xeon).", "LDA single point with optical matrix elements, in VASP, 6 runs (140 to 192 atoms): 716 to 1,724 s each on 32 vCPUs (AMD EPYC, Intel Xeon)."]}